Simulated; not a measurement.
{"formula": "LaMgGeSi", "space_group": "I4_1/amd", "property": "optical response and colour of a metal", "method": {"name": "r²SCAN", "program": "dft", "known_error": "In our tests on 21 metals, its reflectance near 633 nm missed the measured one by 4 percentage points in the median, but by 19 to 28 in copper, TiN and AuAl₂, and in an earlier test by 38 in VN."}, "notes": ["The spectrum is that of independent particles, without local fields or spin–orbit coupling. The free electrons' damping isn't calculated, but taken as 0.1 eV. The transitions between bands are smeared by 0.1 eV, and their lifetimes, which would smooth peaks and dips, are left out.", "A reflectance is a flat surface's at normal incidence, and the colour is that of its mirror reflection in daylight. They and ε are means over polarisations. The film is free-standing and has that mean ε, and the sunlight is AM1.5G. The sphere is far smaller than the wavelength, and a value for a range is a mean over photon energy. The dip is the lowest clear local minimum from 390 to 750 nm, and its place is only rough.", "r²SCAN misplaces the f levels of La, so the transitions from or to them are unreliable.", "The lowest plasmon is taken as the first energy at which ε₁ rises through zero with an ε₂ under 2, or under 5 if that zero is sharp. The strongest peak of energy loss can lie far higher. Over 8 eV ε₁ often grazes zero, so the plasmon can be many eV wide, and another zero could have counted. Its energy hasn't been tested against measurement."], "values": {"unscreened_plasma_energy_of_free_electrons_eV": 3.09, "least_unscreened_plasma_energy_over_polarisations_eV": 2.17, "polarisation_of_plasmon_and_onset": "across c", "lowest_plasmon_eV": 14.36, "interband_onset_eV": null, "reflectance_percent": {"450 nm": 50, "550 nm": 50, "633 nm": 50, "650 nm": 50}, "permittivity_at_633_nm": {"ε1": 5.5, "ε2": 21}, "dip_in_reflectance": {"wavelength_nm": 690, "reflectance_percent": 49}, "interband_ε2": {"0.5 eV": 44, "0.75 eV": 31, "1 eV": 27, "1.25 eV": 23, "1.5 eV": 21, "2 eV": 21, "3 eV": 16, "5 eV": 8.4}, "colour_CIELAB": {"L*": 76, "a*": 1, "b*": 0, "C*": 1}, "sunlight_absorbed_by_an_opaque_piece_percent": 46, "daylight_through_a_10_nm_film_percent": 23, "width_of_hyperbolic_range_eV": 0.0, "absorption_of_a_small_sphere_in_water_um2_per_um3": {"400 to 700 nm": 13, "700 to 1350 nm": 5.9}, "mean_interband_ε2_from_800_to_2500_nm": 28}, "structure": {"origin_choice": 2, "cell": {"a": 4.351, "c": 37.304}, "sites": [["La", "8e", 0, 0.25, 0.2978], ["Mg", "8e", 0, 0.25, 0.125], ["Ge", "8e", 0, 0.25, 0.8274], ["Si", "8e", 0, 0.25, 0.7635]], "relaxed_in": "r²SCAN", "starting_structure": "a calculated one, made by putting other elements into a structure from the Materials Project or the Crystallography Open Database and relaxing it with the learned potential PET-OMat"}, "ground_state": {"method": "r²SCAN", "program": "dft", "energy_above_hull_meV_per_atom": 0, "magnetic_order": "none"}, "notes_on_the_results": {"notes": ["The free electrons' plasma energy is 3.09 eV (3.5 across c and 2.2 along c). The plasmon is given for light polarised across c, where the crystal conducts best. That polarisation's ε₁ first rises through zero at 1.36 eV, but with an ε₂ of 18 that is too damped to count as a plasmon. The lowest zero that is sharp, or has little loss, is the plasmon at 14.36 eV.", "For light polarised across c, the ε₂ of the transitions between bands is already over 1 at 0.3 eV, the lowest energy that is looked at, so no onset is given. A clear window, in which it stays under 1 just above the plasmon, is looked for only where the plasmon lies under 5 eV.", "At 633 nm, depending on the polarisation, it reflects 47% across c and 56% along c, a contrast of 9 points.", "The absorption of a small sphere of it in water has no strong, clear peak between 0.5 and 5 eV, but rises to 64 μm² per μm³ by 5 eV. The sphere's plasmon needs ε₁ near −3.5 and a small ε₂.", "From 0.3 eV, the lowest energy that is looked at, to 1.36 eV, ε₁ is negative for one polarisation and positive for another, and that is the widest of several such stretches. But to count as hyperbolic it has to be larger in size than ε₂ in both, and no such range is 0.05 eV wide. Within that stretch it comes nearest at 0.72 eV, where ε is −12 + 31i across c and 12 + 40i along c."]}, "run_times": {"this_property": ["r²SCAN single point with independent-particle optics (16 atoms, 200 k-points, 228 bands, k·p interpolation between the k-points): 3.5 min on 4 vCPUs (AMD EPYC)."]}}